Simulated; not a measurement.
{"formula": "FrK2Yb(PO4)2", "space_group": "P-3m1", "property": "electric field gradients and quadrupole couplings", "method": {"name": "r²SCAN", "program": "dft", "known_error": "In our tests on 74 crystals, none a known magnet or with a U, 83 quadrupole couplings lay typically 10% from the measured ones, but small ones can be far off, and in four salts with nearly degenerate d orbitals Fe's Mössbauer splittings were mostly 1.6 to 3 times too large."}, "notes": ["The gradients are for atoms at rest. Vzz is the tensor's principal value of largest size. A coupling is the size of eQVzz/h, for the isotope's tabulated quadrupole moment Q (Stone, IAEA, INDC(NDS)-0833, 2021). A site's number counts its element's sites in the structure's order.", "Spin–orbit coupling is left out, which can move the gradients at and beside Yb. In our tests it moved some heavy elements' by next to nothing, and Bi's in Bi₂Se₃ by over half.", "We haven't compared a gradient at Fr with measurement, so the known error doesn't cover it.", "The gradients are those of the magnetic state, whose order, uneven filling of the orbitals or slight distortion can give a site a gradient or an asymmetry that the structure's symmetry forbids. Where it makes a site's atoms differ, the largest is given. An NQR line leaves out the hyperfine field of that order, which would split it.", "The remaining notes are on the crystal's structure and ground state.", "Nearly all the compounds of Fr from which the hull is built are copies of like elements' compounds, so a missing competing phase is likelier than usual.", "r²SCAN binds trivalent Yb too weakly, by about 0.6 eV for each Yb atom beyond its usual error, and divalent YbCl₂ by 0.4, in our tests against measurement. It also puts Yb's filled 4f levels too high, which narrows the gap of a compound of divalent Yb or closes it.", "Beside the open 4f shell of trivalent Ce, Eu or Yb, the gap in r²SCAN usually opens at the 4f levels, and was 4 to 8 times too narrow in our tests on five oxides.", "With spin–orbit coupling a gap in r²SCAN is usually too narrow, so it needn't be nearer the real one than the gap without.", "r²SCAN can choose the wrong magnetic order, or give one to a crystal that really has none."], "caution": "The crystal's structure or ground state is in some doubt; see the notes after the results.", "structure": {"cell": {"a": 5.648, "c": 8.009}, "sites": [["Fr", "1a", 0, 0, 0], ["K", "2d", "1/3", "2/3", 0.2541], ["Yb", "1b", 0, 0, 0.5], ["P", "2d", "1/3", "2/3", 0.7258], ["O", "2d", "1/3", "2/3", 0.9148], ["O", "6i", 0.1847, 0.8153, 0.6582]], "relaxed_in": "r²SCAN", "starting_structure": "a guess, made by putting other elements into another crystal's structure, with its cell estimated from like compounds, by learned potentials and a fit to DFT's volumes"}, "values": {"sites": {"Fr": {"Vzz_1e21_V_per_m2": -0.52, "asymmetry": 0.0}, "K": {"Vzz_1e21_V_per_m2": 0.139, "asymmetry": 0.0, "Vzz_axis": "along c (towards a neighbouring O)", "isotope": "39K", "quadrupole_coupling_size_MHz": 0.203, "highest_NQR_line_MHz": 0.101}, "Yb": {"Vzz_1e21_V_per_m2": null}, "P": {"Vzz_1e21_V_per_m2": -2.48, "asymmetry": 0.0}, "O1": {"Vzz_1e21_V_per_m2": 7.66, "asymmetry": 0.0, "isotope": "17O", "quadrupole_coupling_size_MHz": 4.74, "highest_NQR_line_MHz": 1.42}, "O2": {"Vzz_1e21_V_per_m2": 8.65, "asymmetry": 0.04, "isotope": "17O", "quadrupole_coupling_size_MHz": 5.36, "highest_NQR_line_MHz": 1.61}}}, "ground_state": {"method": "r²SCAN", "program": "dft", "energy_above_hull_meV_per_atom": 0, "magnetic_order": "ferromagnetic", "kind_of_order_is_decided_in_this_method": false}, "notes_on_the_results": {"notes": ["In 10²¹ V/m², Vzz comes out as +1.8 (asymmetry 0.00) at Yb. That isn't given as a value, since the f shell may be partly filled, and this calculation can't be relied on for which of its orbitals are filled.", "The remaining notes are on the crystal's structure and ground state.", "The magnetic order is undecided, since the lowest states are too close to rank with confidence.", "The gap depends on the order: in r²SCAN and on the same k-points, another state, with opposed spins and no net moment, has a gap that is 0.08 eV wider."]}, "run_times": {"this_property": ["r²SCAN single point with electric field gradients (14 atoms, 288 k-points, spin-polarised): 50 s on 16 vCPUs (Intel Xeon)."]}}